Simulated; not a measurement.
{"formula": "BaBr2", "space_group": "Pnma", "property": "relaxed structure and ground state", "method": {"name": "r²SCAN", "program": "dft", "in_general": "The crystal is relaxed with density functional theory in a plane-wave PAW code, using r²SCAN, a meta-GGA functional, with spin. DFT starts from a learned potential's guess (PET-MAD or PET-OMat) where that lies near the starting structure, and from the starting structure too where the guess goes far. A few collinear magnetic orders are tried wherever a moment survives, and the relaxation keeps the starting symmetry unless such an order lowers it. All this is at 0 K, for perfectly ordered crystals, without zero-point energy, spin–orbit coupling, a Hubbard U or long-range dispersion forces."}, "values": {"volume_Å3_per_atom": 34.57, "density_g_per_cm3": 4.76, "formation_energy_eV_per_atom": -2.547, "cohesive_energy_eV_per_atom": 4.11, "band_gap_eV": 4.8, "least_direct_gap_eV": 4.8, "magnetic_order": "none"}, "structure": {"cell": {"a": 8.328, "b": 4.992, "c": 9.979}, "sites": [["Ba", "4c", 0.2482, 0.25, 0.1171], ["Br", "4c", 0.0267, 0.25, 0.8315], ["Br", "4c", 0.1429, 0.25, 0.4295]], "relaxed_in": "r²SCAN", "starting_structure": "a measured one from the Crystallography Open Database", "before_relaxation": {"space_group": "Pnma", "cell": {"a": 8.276, "b": 4.956, "c": 9.919}, "sites": [["Ba", "4c", 0.2447, 0.25, 0.1149], ["Br", "4c", 0.0284, 0.25, 0.8401], ["Br", "4c", 0.1422, 0.25, 0.4272]]}}, "measured": ["Measured at an unlisted temperature: a = 8.276 Å, b = 4.956 Å and c = 9.919 Å (Brackett et al., Journal of Physical Chemistry 67, 2132, 1963; COD 1527183). The relaxed volume is 2.0% larger. In the measured cell, the relaxed fractional coordinates put every atom within 0.09 Å of its measured place."], "notes_on_the_results": {"notes": ["Relaxed BaBr₂: space group Pnma, 12 atoms in the primitive cell, 34.57 Å³ per atom, 4.76 g/cm³", "Neighbours: Ba has 9 Br at 3.24 to 3.78 Å. Br1 has 5 Ba (1 at 3.39, 2 at 3.43 and 2 at 3.78 Å). Br2 has 4 Ba (1 at 3.24, 2 at 3.25 and 1 at 3.32 Å).", "Formation energy: −2.547 eV per atom, from bcc Ba (space group Im-3m) and solid Br₂ (space group Cmce).", "Magnetism: no moments survive from a start with parallel spins.", "Band gap (r²SCAN): 4.80 eV, direct, at Γ."]}, "run_times": {"this_calculation": ["r²SCAN single point, 2 runs (12 atoms): 10 s (108 k-points) and 12 s (24 k-points, spin-polarised) on 4 vCPUs (AMD EPYC).", "r²SCAN relaxation (12 atoms, 24 k-points, 4 steps): 16 s on 4 vCPUs (AMD EPYC).", "r²SCAN single point with band energies (12 atoms, 24 k-points, bands at 54 k-points): 7 s on 16 vCPUs (AMD EPYC).", "r²SCAN single point with band energies (12 atoms, 24 k-points, bands at 14 k-points): 7 s on 4 vCPUs (AMD EPYC).", "Together these used 4.9 vCPU-minutes."]}}